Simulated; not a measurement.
{"formula": "Ba4PNI2", "space_group": "P2/m", "property": "effective masses", "method": {"name": "r²SCAN+rVV10 without spin–orbit coupling or phonons, as the bare bands' conductivity masses, averaged over each edge's carriers at 300 K", "program": "The DFT code and BoltzTraP2 26.3.1", "known_error": "We have no test on bands as narrow as its holes', whose masses depend strongly on the functional, and whose real carriers often hop as small polarons, while in our tests the electrons' masses of 12 semiconductors were 8% off HSE06's."}, "notes": ["A carrier's mass is the harmonic mean over directions.", "The distance to the next band is the least at one k-point, among the states within 0.1 eV of the edge.", "Spin–orbit coupling on its heavy atoms can change the masses markedly.", "Coordinates of k are in the reciprocal axes of the conventional cell.", "The remaining notes are on the crystal's structure and ground state.", "The gap in r²SCAN+rVV10 is typically 20 to 30% too narrow, by our tests."], "values": {"electron_mass_mₑ": 0.52, "electron_masses_by_direction_mₑ": {"along b": 0.36, "at 3° from [101]": 0.4, "at 4° from [10−1]": 2.0}, "electron_density_of_states_mass_mₑ": 0.64, "effective_density_of_conduction_states_at_300_K_per_cm3": 1.3e+19, "conduction_bottom_at": "Γ", "distance_to_the_next_conduction_band_eV": 1.05, "hole_mass_mₑ": 4.4, "hole_masses_by_direction_mₑ": {"along b": 2.2, "at 8° from a": 5.5, "at 8° from the normal to the ab plane": 21}, "hole_density_of_states_mass_mₑ": 6.3, "effective_density_of_valence_states_at_300_K_per_cm3": 3.9e+20, "valence_top_at": "zone-boundary point k = (0.5, 0.5, −0.5)", "distance_to_the_next_valence_band_eV": 0.06}, "structure": {"cell": {"a": 7.698, "b": 4.468, "c": 8.699, "beta": 107.55}, "sites": [["Ba", "2m", 0.2892, 0, 0.8153], ["Ba", "2n", 0.2609, 0.5, 0.1874], ["P", "1a", 0, 0, 0], ["N", "1e", 0.5, 0.5, 0], ["I", "1f", 0, 0.5, 0.5], ["I", "1g", 0.5, 0, 0.5]], "relaxed_in": "r²SCAN+rVV10", "starting_structure": "a calculated one from the Alexandria database"}, "ground_state": {"method": "r²SCAN+rVV10", "program": "dft", "energy_above_hull_meV_per_atom": 46, "magnetic_order": "none"}, "run_times": {"this_property": ["r²SCAN+rVV10 single point with band energies, 6 runs (8 atoms, 32 k-points): from 9 s (bands at 253 k-points) to 18 s (bands at 320 k-points) on 16 vCPUs (Intel Xeon), summing to 76 s.", "BoltzTraP2, band interpolation and Boltzmann transport (8 atoms, 7 bands, 653 irreducible k-points): 27 s on 4 vCPUs (Intel Xeon).", "Together these used 22 vCPU-minutes."]}}